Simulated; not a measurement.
{"formula": "La4N2SeS2", "space_group": "C2/m", "property": "electric field gradients and quadrupole couplings", "method": {"name": "r²SCAN+rVV10", "program": "dft", "known_error": "In our tests on 74 crystals, 83 quadrupole couplings of various elements lay typically 10% from the measured ones, and within 25% four times in five, though small ones can be far off."}, "notes": ["The gradients are for atoms at rest. Vzz is the tensor's principal value of largest size. A coupling is the size of eQVzz/h, for the isotope's tabulated quadrupole moment Q (Stone, IAEA, INDC(NDS)-0833, 2021). A site's number counts its element's sites in the structure's order.", "The remaining notes are on the crystal's structure and ground state.", "The gap in r²SCAN+rVV10 is typically 20 to 30% too narrow, by our tests."], "caution": "Some of these results are doubtful; see the notes after them.", "structure": {"cell": {"a": 16.32, "b": 3.981, "c": 7.973, "beta": 120.31}, "sites": [["La", "4i", 0.2273, 0, 0.2868], ["La", "4i", 0.4779, 0, 0.6978], ["N", "4i", 0.3281, 0, 0.6271], ["Se", "2a", 0, 0, 0], ["S", "4i", 0.1182, 0, 0.6852]], "relaxed_in": "r²SCAN+rVV10", "starting_structure": "a calculated one from the Alexandria database"}, "values": {"sites": {"La1": {"Vzz_1e21_V_per_m2": -10.6, "asymmetry": 0.84, "isotope": "139La", "quadrupole_coupling_size_MHz": 52.7, "highest_NQR_line_MHz": 10.4}, "La2": {"Vzz_1e21_V_per_m2": -18.4, "asymmetry": 0.62, "isotope": "139La", "quadrupole_coupling_size_MHz": 91.7, "highest_NQR_line_MHz": 18.8}, "N": {"Vzz_1e21_V_per_m2": -1.06, "asymmetry": 0.68, "Vzz_axis": "towards a neighbouring La", "isotope": "14N", "quadrupole_coupling_size_MHz": 0.525, "highest_NQR_line_MHz": 0.483}, "Se": {"Vzz_1e21_V_per_m2": 3.03, "asymmetry": 0.8}, "S": {"Vzz_1e21_V_per_m2": -1.95, "asymmetry": 0.46, "isotope": "33S", "quadrupole_coupling_size_MHz": 3.27, "highest_NQR_line_MHz": 1.69}}}, "ground_state": {"method": "r²SCAN+rVV10", "program": "dft", "energy_above_hull_meV_per_atom": 95, "magnetic_order": "none"}, "notes_on_the_results": {"notes": ["By Löwdin's projections, N's p orbital along the axis of Vzz holds 1.35 electrons, and the two across it 1.36 each on average. These counts move charge from anions to cations, so they compare only between sites with like neighbours, and to about 0.03 electron. In our tests an imbalance of under 0.2 electron followed the gradient poorly.", "Where the asymmetry is near 1, Vzz's sign and axis say little."]}, "run_times": {"this_property": ["r²SCAN+rVV10 single point with electric field gradients (9 atoms, 200 k-points): 13 s on 16 vCPUs (AMD EPYC).", "r²SCAN+rVV10 single point (9 atoms, 200 k-points): 11 s on 16 vCPUs (AMD EPYC).", "Together these used 6.4 vCPU-minutes."]}}